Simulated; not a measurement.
{"formula": "K2TlYO4", "space_group": "P2/m", "property": "refractive index and optical absorption", "method": {"name": "r²SCAN by independent particles, moved to HSE06's gap, without excitons, local fields, phonons or spin–orbit coupling", "program": "dft", "known_error": "In our tests on 54 crystals with direct gaps over 1.2 eV, it missed the refractive index measured below the gap by 3% on average, while Abbe numbers were about a quarter too high, and absorption near the edge was often only half the measured."}, "notes": ["If p, d or f levels of Tl form a band edge, spin–orbit coupling mixes them, which can brighten a weak or forbidden transition, though not one that parity forbids, and can shrink the spread between polarisations.", "The onsets share the error of HSE06's gap. In our tests on 150 semiconductors to which it gave 1 to 4 eV, HSE06 missed the measured gap by 0.3 eV on average, and was up to about 1 eV too narrow in ionic ones.", "The remaining notes are on the crystal's structure and ground state.", "The gap in r²SCAN is typically 20 to 30% too narrow, by our tests."], "values": {"refractive_index_at_long_wavelengths": 1.97, "electronic_permittivity": 3.9, "refractive_index_at_589_nm": 2.05, "refractive_index_at_589_nm_by_polarisation": {"nearly perpendicular to the ab plane": 1.96, "along b": 2.1, "at 3° from a": 2.1}, "birefringence_at_long_wavelengths": 0.121, "birefringence_at_589_nm": 0.148, "abbe_number": 14, "onset_of_direct_absorption_at_1_per_μm_eV": 2.96, "onset_above_band_gap_eV": 0.32, "onset_of_direct_absorption_at_10_per_μm_eV": 3.75, "direct_absorption_at_589_nm_per_μm": 0, "efficiency_of_an_ideal_solar_cell_0.5_μm_thick_by_direct_absorption_percent": 4.5}, "structure": {"cell": {"a": 5.946, "b": 3.448, "c": 6.526, "beta": 108.31}, "sites": [["K", "1a", 0, 0, 0], ["K", "1e", 0.5, 0.5, 0], ["Tl", "1f", 0, 0.5, 0.5], ["Y", "1g", 0.5, 0, 0.5], ["O", "2m", 0.2329, 0, 0.694], ["O", "2n", 0.2787, 0.5, 0.3064]], "relaxed_in": "r²SCAN", "starting_structure": "a calculated one from the Alexandria database"}, "ground_state": {"method": "r²SCAN", "program": "dft", "energy_above_hull_meV_per_atom": 21, "magnetic_order": "none"}, "notes_on_the_results": {"notes": ["Every transition is moved up by 0.83 eV, which makes the least direct gap 2.89 eV, as in HSE06. The band gap in HSE06 is 2.64 eV, and without phonons nothing is absorbed between the two.", "The transition across r²SCAN's least direct gap, at Γ, is weak: its Kane energy 2|p|²/m is 0.52 eV, as a mean over polarisations. That is summed over the 3 transitions within about 0.03 eV of the lowest. The first transition at that point whose mean Kane energy is 1 eV or more lies 0.26 eV higher.", "Some polarisation reaches 1 per μm at 2.93 eV, and at 3.15 eV all of them do, a spread of 0.22 eV. The first polarisation lies along b and the last nearly perpendicular to the ab plane, 90° apart.", "Up to 10 eV, the mean ε₂, smoothed by 0.1 eV, has peaks of 2.8 at 4.9 eV, 3.1 at 7.2 eV and 3.7 at 8.8 eV.", "Sunlight (AM1.5G) offers 4.6 mA/cm² above the band gap of 2.64 eV, of which a film 500 nm thick on a mirror, with no reflection at its front, absorbs 2.1 by direct transitions. With only the radiative loss of a perfect absorber with that gap, a film's efficiency would be 4.5%."]}, "run_times": {"this_property": ["HSE06 single point with band energies (8 atoms, 80 k-points, bands at 6 k-points): 12 s on 16 vCPUs (Intel Xeon).", "r²SCAN single point with independent-particle optics (8 atoms, 140 k-points, 70-point k-mesh for the optics, 65 bands, k·p interpolation between the k-points): 49 s on 4 vCPUs (Intel Xeon).", "r²SCAN single point with independent-particle optics (8 atoms, 140 k-points, 1 k-point for the optics, 18 empty bands): 21 s on 4 vCPUs (Intel Xeon).", "Together these used 7.9 vCPU-minutes."]}}